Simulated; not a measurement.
{"formula": "Sr2BN2Br", "space_group": "R-3m", "property": "effective masses", "method": {"name": "r²SCAN without spin–orbit coupling or phonons, as the bare bands' conductivity masses, averaged over each edge's carriers at 300 K", "program": "The DFT code and BoltzTraP2 26.3.1", "known_error": "We have no test on bands as narrow as its holes', whose masses depend strongly on the functional, and whose real carriers often hop as small polarons, while in our tests the electrons' masses of 12 semiconductors were 8% off HSE06's."}, "notes": ["A carrier's mass is the harmonic mean over directions.", "The distance to the next band is the least at one k-point, among the states within 0.1 eV of the edge.", "Values are capped at 50 mₑ. A heavier mass is only rough, and the interpolation's noise can make it far too light.", "Coordinates of k are in the reciprocal axes of the conventional cell.", "The remaining notes are on the crystal's structure and ground state.", "The gap in r²SCAN is typically 20 to 30% too narrow, by our tests."], "structure": {"cell": {"a": 4.121, "c": 26.585}, "sites": [["Sr", "6c", 0, 0, 0.252], ["B", "3a", 0, 0, 0], ["N", "6c", 0, 0, 0.0505], ["Br", "3b", 0, 0, 0.5]], "relaxed_in": "r²SCAN", "starting_structure": "a calculated one from the Materials Project"}, "values": {"electron_mass_mₑ": 0.41, "electron_masses_by_direction_mₑ": {"in the ab plane": 0.38, "along c": 0.46}, "electron_density_of_states_mass_mₑ": 0.4, "effective_density_of_conduction_states_at_300_K_per_cm3": 6.3e+18, "conduction_bottom_at": "Γ", "distance_to_the_next_conduction_band_eV": 1.54, "hole_mass_mₑ": 6.2, "hole_masses_by_direction_mₑ": {"in the ab plane": 4.2, "along c": "over 50"}, "hole_density_of_states_mass_mₑ": 13, "effective_density_of_valence_states_at_300_K_per_cm3": 1.1e+21, "valence_top_at": "zone-boundary point k = (0.5, 0, 0.5)", "distance_to_the_next_valence_band_eV": 0.24}, "ground_state": {"method": "r²SCAN", "program": "dft", "energy_above_hull_meV_per_atom": 0, "magnetic_order": "none"}, "notes_on_the_results": {"notes": ["Holes, whose edge lies at the zone-boundary point k = (0.5, 0, 0.5): 4.17 mₑ in the ab plane and 150 along c, with a harmonic mean of 6.17. Their density-of-states mass, with all bands and valleys, is 12.6 mₑ. At the edge's own wavevector, the next band lies 0.42 eV lower. Among the states within 0.1 eV of the edge, that vertical distance falls to about 0.24 eV."]}, "run_times": {"this_property": ["r²SCAN single point with band energies, 4 runs (6 atoms, 100 k-points): from 6 s (bands at 22 k-points) to 11 s (bands at 204 k-points) on 4 vCPUs (AMD EPYC), summing to 32 s.", "r²SCAN single point with band energies, 2 runs (6 atoms, 100 k-points, bands at 320 k-points): 5 to 7 s each on 16 vCPUs (AMD EPYC).", "BoltzTraP2, band interpolation and Boltzmann transport (6 atoms, 3 bands, 289 irreducible k-points): 20 s on 4 vCPUs (Intel Xeon).", "Together these used 6.7 vCPU-minutes."]}}